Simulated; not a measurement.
{"formula": "Y2NiRu", "space_group": "Amm2", "property": "orbital make-up of the electronic states", "method": {"name": "r²SCAN, with Löwdin's projections of the states", "program": "our DFT code", "known_error": "In our tests on 61 crystals, our DFT code and VASP agreed within 0.05 eV on a centre and 1 point on a share nine times in ten, but another choice of orbitals often changes a share by 10 to 60% of itself, and typically moves a centre by 0.1 eV, or by 0.3 for an early metal's d and 0.7 for a metal's p."}, "notes": ["Our DFT code projects the states on free atoms' orbitals, made orthogonal by Löwdin's method, and our own script averages over energy, so counts and shares are approximate.", "A shell's centre is the mean energy of the middle 80% of its filled states, over all its element's atoms, and its marks are the means around their 10% and 90% points. Its count includes its share of the bonds, so a formally empty shell has one too.", "Energies are from the Fermi level, and states are counted down to −12 eV, or −17 for Y 4d. A shell may have gaps between its marks, so its centre is a mean and needn't be a level. Weight in a distant band can pull a mark far out, and the centre too.", "Densities of states are of both spins, and are converged to about 5%, except beside narrow peaks and in dips. Those at the Fermi level are averaged over about 0.1 eV, so beside a steep edge they take in its tail.", "The rest of the states lies in shells that aren't named, such as most elements' outer s, or in no orbital, as between the atoms. Most metals' empty p shells aren't projected on, so their neighbours' counts and shares take in part of that weight.", "The d shell of Y is wide enough to take in part of the neighbours' states, so its weight in the filled states and at the Fermi level can be too high."], "values": {"filled_shells": {"Y 4d": {"electrons_per_atom": 2.0, "centre_eV": -1.91, "lower_mark_eV": -3.5, "upper_mark_eV": -0.5}, "Ni 3d": {"electrons_per_atom": 8.8, "centre_eV": -1.92, "lower_mark_eV": -3.0, "upper_mark_eV": -0.7}, "Ru 4d": {"electrons_per_atom": 7.6, "centre_eV": -1.96, "lower_mark_eV": -3.2, "upper_mark_eV": -0.5}}, "states_at_the_fermi_level_per_eV_per_atom": 0.59, "mean_states_per_eV_per_atom_in_ranges_from_the_fermi_level": {"−1.5 to 0 eV": 1.41, "−0.3 to 0 eV": 0.62, "0 to 0.3 eV": 0.55, "0 to 1.5 eV": 0.82}, "shares_at_the_fermi_level_percent": {"Ru 4d": 37, "Y 4d": 28, "Ni 3d": 18, "the rest": 17}, "states_at_the_fermi_level_per_eV_per_atom_of_its_element": {"Y 4d": 0.33, "Ni 3d": 0.43, "Ru 4d": 0.86}}, "structure": {"cell": {"a": 3.988, "b": 4.042, "c": 10.398}, "sites": [["Y", "2a", 0, 0, 0], ["Y", "2b", 0.5, 0, 0.2881], ["Ni", "2a", 0, 0, 0.7107], ["Ru", "2b", 0.5, 0, 0.5818]], "relaxed_in": "r²SCAN", "starting_structure": "a calculated one from the Alexandria database"}, "ground_state": {"method": "r²SCAN", "program": "our DFT code", "energy_above_hull_meV_per_atom": 31, "magnetic_order": "none"}, "notes_on_the_results": {"notes": ["Within 1.5 eV of the Fermi level the density of states, per eV and atom and averaged over about 0.1 eV, is highest (2.25) at −1.30 eV. Within 1.5 eV of the Fermi level it is lowest (0.55) at +0.10 eV.", "The remaining notes are on the crystal's structure and ground state.", "The crystal lies 31 meV per atom above another structure of this formula, one from OQMD in space group P4/mmm."]}, "run_times": {"this_property": ["Our DFT code, r²SCAN single point with density of states (4 atoms, 900 k-points, 17×17×17 k-mesh for the density of states): 35 s on 16 vCPUs (Intel Xeon)."]}}